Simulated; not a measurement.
{"formula": "Y3Fe8Co", "space_group": "R-3m", "property": "relaxed structure and formation energy", "method": {"name": "r²SCAN", "program": "dft", "known_error": "On magnetic metals in our tests, it missed measured formation enthalpies by 0.08 eV per atom and volumes by 2% on average. Its competing phases and elements may have used any of our builds. Put on one zero, their energies agreed within 0.13 meV per atom in nine of ten, but about one magnetic run in fifty ended in another state."}, "notes": ["A learned potential took the relaxation's first steps, and DFT finished it. No distortion of lower symmetry was looked for, except any that an order of spins or orbitals brings, so the crystal may be unstable against one.", "The hull is built from a list of measured and predicted phases of these elements, in the same method. Most of those were relaxed by a learned potential and then loosely by DFT, which in a few left the potential's cell as it was.", "In our tests the cohesive energies of 22 transition metals missed by 0.4 eV per atom on average, and a compound carries its elements' errors in proportion.", "The states at the Fermi level are averaged over about 0.1 eV.", "A label such as Y1 counts that element's sites, in the structure's order.", "The formation energy is relative to hcp Y (ferromagnetic in r²SCAN, unlike the real metal; the moments lower that metal by about 40 meV per Y atom), ferromagnetic bcc Fe and ferromagnetic fcc Co (lower in r²SCAN than its usual form).", "Our list of phases has no other structure of this formula, so none was compared.", "r²SCAN puts the magnetic metals Cr, Fe and Co too low in energy beside many of their compounds, so one that has been made can seem unstable, most of all where that element is among its competing phases. In our tests, the formation energies of CoSb, Co₂P, Zr₂Co, HfCo₂, FeGe, FeSi and Cr₃Si lay about 0.1 to 0.2 eV per atom above measured ones, but those of Pt's alloys with Cr or Fe (CrPt₃, FePt, FePt₃ and Fe₃Pt) lay about as far below.", "r²SCAN can give a metal moments that are too large, or that the real one lacks, and can choose the wrong order."], "values": {"formation_energy_eV_per_atom": -0.031, "energy_above_hull_meV_per_atom": 21, "cohesive_energy_eV_per_atom": 4.57, "band_gap_eV": 0.0, "states_at_fermi_level_per_eV_per_atom": 0.46, "unenhanced_sommerfeld_coefficient_mJ_per_K2_per_mol_of_atoms": 1.09, "density_g_per_cm3": 6.84, "volume_Å3_per_atom": 15.63, "magnetic_order": "ferromagnetic", "kind_of_order_is_decided_in_this_method": true, "net_moment_μB_per_formula_unit": 18.94, "dimensions_of_bonding": 3, "is_polar": false, "nearest_neighbours_Å": {"Fe–Fe": 2.46, "Fe–Co": 2.55, "Y–Fe": 2.98}, "neighbours": {"Y1": "18 Fe (6 at 2.99 and 12 at 3.25 Å) and 2 Y at 3.44 Å", "Y2": "9 Fe (6 at 2.98 and 3 at 3.06 Å), 3 Co at 3.05 Å and 4 Y (3 at 3.22 and 1 at 3.44 Å)", "Fe1": "9 Fe (3 at 2.46, 3 at 2.47 and 3 at 2.99 Å) and 3 Y at 2.99 Å", "Fe2": "6 Fe at 2.46 to 2.60 Å, 1 Co at 2.55 Å and 5 Y (2 at 2.98, 1 at 3.06 and 2 at 3.25 Å) [icosahedron]", "Co": "6 Fe at 2.55 Å and 6 Y at 3.05 Å [icosahedron]"}, "lowest_mixture_of_other_formulas": [{"formula": "Y6Fe23", "space_group": "Fm-3m", "share_of_atoms": 0.42, "formation_energy_eV_per_atom": -0.017, "structure_is_from": "the Materials Project"}, {"formula": "Fe4Co", "space_group": "I4/mmm", "share_of_atoms": 0.417, "formation_energy_eV_per_atom": -0.109, "structure_is_from": "Alexandria"}, {"formula": "Y", "share_of_atoms": 0.163}], "energy_above_that_mixture_meV_per_atom": 21}, "structure": {"cell": {"a": 5.179, "c": 24.217}, "sites": [["Y", "3a", 0, 0, 0], ["Y", "6c", 0, 0, 0.1422], ["Fe", "6c", 0, 0, 0.3327], ["Fe", "18h", 0.1657, 0.8343, 0.4144], ["Co", "3b", 0, 0, 0.5]], "relaxed_in": "r²SCAN", "before_relaxation": {"source": "a calculated one from the Open Quantum Materials Database", "space_group": "R-3m", "cell": {"a": 5.069, "c": 24.206}, "sites": [["Y", "3a", 0, 0, 0], ["Y", "6c", 0, 0, 0.142], ["Fe", "6c", 0, 0, 0.3326], ["Fe", "18h", 0.1663, 0.8337, 0.4146], ["Co", "3b", 0, 0, 0.5]]}}, "notes_on_the_results": {"notes": ["The relaxed crystal is itself among the listed phases, one from OQMD."]}, "run_times": {"relaxation_and_ground_state": ["The learned potential PET-OMat, first guess at the structure, which DFT may not use (12 atoms): 8 s on 4 vCPUs (AMD EPYC).", "r²SCAN single point, 2 runs (12 atoms, spin-polarised): 22 s (64 k-points) and 67 s (256 k-points, light settings) on 4 vCPUs (AMD EPYC).", "r²SCAN relaxation, 5 runs (spin-polarised): from 17 s (12 atoms, 256 k-points, 6 steps) to 48 s (24 atoms, 98 k-points, 7 steps) on 16 vCPUs (AMD EPYC), summing to 2.6 min.", "r²SCAN single point, 8 runs (12 atoms, 256 k-points, light settings): from 22 s to 68 s (both of those: spin-polarised) on 4 vCPUs (AMD EPYC), summing to 5.5 min.", "r²SCAN single point, 10 runs (spin-polarised): from 13 s (12 atoms, 500 k-points) to 45 s (24 atoms, 256 k-points) on 16 vCPUs (AMD EPYC), summing to 4.2 min.", "r²SCAN single point with band energies (12 atoms, 500 k-points, bands at 150 k-points, spin-polarised): 46 s on 16 vCPUs (Intel Xeon).", "Together these used 2.5 vCPU-hours."]}}